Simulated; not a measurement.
{"formula": "TiNbSnB", "space_group": "P-6m2", "property": "Mössbauer parameters", "of": {"nucleus": "119Sn"}, "method": {"name": "r²SCAN", "program": "dft", "known_error": "In our tests its isomer shifts missed 27 measured ones by 0.12 mm/s on average, and its splittings were typically a quarter off, and too large for tin(II)."}, "notes": ["The parameters are for atoms at rest. Velocities are for the γ ray of 23.87 keV. The splitting has the sign of eQVzz, for the excited level's tabulated quadrupole moment Q of −132 mb (Stone, IAEA, INDC(NDS)-0833, 2021). A site's number counts its element's sites in the structure's order.", "The isomer shift is against CaSnO₃ or SnO₂, from the density at the nucleus by a straight line that is fitted to the measured shifts of 27 sites. How well it ranks similar crystals hasn't been tested.", "Spin–orbit coupling is left out, which can move the gradients at and beside Sn. In our tests it moved some heavy elements' by next to nothing, and Bi's in Bi₂Se₃ by over half."], "structure": {"cell": {"a": 3.259, "c": 14.018}, "sites": [["Ti", "2g", 0, 0, 0.3363], ["Nb", "2h", "1/3", "2/3", 0.1643], ["Sn", "1a", 0, 0, 0], ["Sn", "1d", "1/3", "2/3", 0.5], ["B", "2i", "2/3", "1/3", 0.2532]], "relaxed_in": "r²SCAN", "starting_structure": "a calculated one from the Open Quantum Materials Database"}, "values": {"sites": {"Sn1": {"isomer_shift_mm_per_s": 1.96, "quadrupole_splitting_mm_per_s": 2.34, "Vzz_1e21_V_per_m2": -28.2, "asymmetry": 0, "Vzz_axis": "along c"}, "Sn2": {"isomer_shift_mm_per_s": 2.09, "quadrupole_splitting_mm_per_s": 2.53, "Vzz_1e21_V_per_m2": -30.5, "asymmetry": 0, "Vzz_axis": "along c"}}, "mean_isomer_shift_mm_per_s": 2.03}, "ground_state": {"method": "r²SCAN", "program": "dft", "energy_above_hull_meV_per_atom": 72, "magnetic_order": "none"}, "notes_on_the_results": {"notes": ["By Löwdin's projections, Sn1's valence shell holds 1.36 s and 2.73 p electrons, of which the p orbital along the axis of Vzz holds 1.13 electrons, and the two across it 0.80 each on average; Sn2's valence shell holds 1.48 s and 2.90 p electrons, of which the p orbital along the axis of Vzz holds 1.23 electrons, and the two across it 0.83 each on average. These counts move charge from anions to cations, so they compare only between sites with like neighbours, and to about 0.03 electron. In our tests such counts followed large changes of a gradient, but not always those of about 10%. In a few test crystals an s electron was worth about +3.6 mm/s of shift, and a p electron −0.4."]}, "run_times": {"this_property": ["r²SCAN single point with electric field gradients (8 atoms, 3,750 k-points): 14 s on 16 vCPUs (AMD EPYC).", "r²SCAN single point with electric field gradients (8 atoms, 1,815 k-points): 33 s on 4 vCPUs (AMD EPYC).", "r²SCAN single point (8 atoms, 900 k-points): 29 s on 4 vCPUs (AMD EPYC).", "Together these used 7.9 vCPU-minutes."]}}